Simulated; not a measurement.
{"formula": "SrHgSnS4", "space_group": "Ama2", "property": "Mössbauer parameters", "of": {"nucleus": "119Sn"}, "method": {"name": "r²SCAN+rVV10", "program": "dft", "known_error": "In our tests its isomer shifts missed 27 measured ones by 0.12 mm/s on average, and its splittings were typically a quarter off, and too large for tin(II)."}, "notes": ["The parameters are for atoms at rest. Velocities are for the γ ray of 23.87 keV. The splitting has the sign of eQVzz, for the excited level's tabulated quadrupole moment Q of −132 mb (Stone, IAEA, INDC(NDS)-0833, 2021).", "The isomer shift is against CaSnO₃ or SnO₂, from the density at the nucleus by a straight line that is fitted to the measured shifts of 27 sites. How well it ranks similar crystals hasn't been tested.", "Spin–orbit coupling is left out, which can move the gradients at and beside Hg and Sn. In our tests it moved some heavy elements' by next to nothing, and Bi's in Bi₂Se₃ by over half.", "The remaining notes are on the crystal's structure and ground state.", "The gap in r²SCAN+rVV10 is typically 20 to 30% too narrow, by our tests."], "values": {"sites": {"Sn": {"isomer_shift_mm_per_s": 1.36, "quadrupole_splitting_mm_per_s": 0.71, "Vzz_1e21_V_per_m2": -8.13, "asymmetry": 0.54, "Vzz_axis": "at 13° to its shortest bond (to S)"}}}, "structure": {"cell": {"a": 10.419, "b": 10.5, "c": 6.607}, "sites": [["Sr", "4a", 0, 0, 0], ["Hg", "4b", 0.25, 0.1732, 0.4568], ["Sn", "4b", 0.25, 0.2868, 0.9883], ["S", "4b", 0.25, 0.0866, 0.7988], ["S", "4b", 0.25, 0.4456, 0.7367], ["S", "8c", 0.0719, 0.2654, 0.2188]], "relaxed_in": "r²SCAN+rVV10", "starting_structure": "a calculated one, made by putting other elements into a structure from the Materials Project or the Crystallography Open Database and relaxing it with the learned potential PET-OMat"}, "ground_state": {"method": "r²SCAN+rVV10", "program": "dft", "energy_above_hull_meV_per_atom": 18, "magnetic_order": "none"}, "notes_on_the_results": {"notes": ["By Löwdin's projections, Sn's valence shell holds 1.16 s and 1.98 p electrons, of which the p orbital along the axis of Vzz holds 0.69 electrons, and the two across it 0.65 each on average. These counts move charge from anions to cations, so they compare only between sites with like neighbours, and to about 0.03 electron. In our tests an imbalance of under 0.2 electron followed the gradient poorly. In a few test crystals an s electron was worth about +3.6 mm/s of shift, and a p electron −0.4."]}, "run_times": {"this_property": ["r²SCAN+rVV10 single point with electric field gradients (14 atoms, 108 k-points): 61 s on 4 vCPUs (Intel Xeon).", "r²SCAN+rVV10 single point (14 atoms, 108 k-points): 73 s on 4 vCPUs (Intel Xeon).", "Together these used 8.9 vCPU-minutes."]}}